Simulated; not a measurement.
{"what": "the P 2p, Ge 2p, Si 2p and O 1s XPS lines at a defect", "defect": "a dangling bond on Si, backed by two Ge and one Si", "passivant": "P in place of the Si", "place": "0.6 Å into the Si₀.₇₅Ge₀.₂₅ from interface 4, the lower (001) face of Si₀.₇₅Ge₀.₂₅ under SiO₂", "stack": "HfO₂/SiO₂ on Si₀.₇₅Ge₀.₂₅(001)", "series": ["XPS lines: one dangling bond's passivants (at H116, a dangling bond on Si, backed by two Ge and one Si) in a stack of HfO₂/SiO₂ on Si₀.₇₅Ge₀.₂₅(001), by the passivant", "XPS lines: P in place of the Si on the dangling bonds in a stack of HfO₂/SiO₂ on Si₀.₇₅Ge₀.₂₅(001)"], "model": "The clean cell has 289 atoms and is 10.9 × 10.9 Å in the plane. It repeats 16 Å of Si₀.₇₅Ge₀.₂₅, 6 Å of amorphous SiO₂, 10 Å of amorphous HfO₂ and 6 Å of amorphous SiO₂, with no vacuum. The cell is a periodic stack of 16 Å of Si₀.₇₅Ge₀.₂₅(001), at Si's r²SCAN lattice in the plane, and 10 Å of amorphous HfO₂, of about 9.5 g/cm³, with 6 Å of amorphous SiO₂ between them on each side. The alloy is ordered, and its outermost plane on each face is all Si. The channel's two faces have 24 Si–O and 4 Si–H bonds, and 2 Si–Si between their own atoms. The film has just enough oxygen to close every shell. The learned potentials NEP89 and PET-MAD melted the film and cooled it over about 160 ps, with restraints that kept the faces' chosen bonds, the layers and a small dipole, and kept it from crystallising. It was chosen from several such quenches for a clean gap and a weak field in the channel, in r²SCAN, as HfO₂/SiO₂ on Si(001), whose elements were then changed. r²SCAN made and undid 12 defects in it, to let it settle, and relaxed its atoms and its period. A real interface has many local structures, and this is only one model.", "method": "XPS binding energies by ΔSCF in VASP 6.6.1, with plane waves to 420 eV and PAW potentials, in the screened hybrid HSE06, the meta-GGA r²SCAN and the GGA PBEsol, each self-consistent. A binding energy is the total energy with one core electron taken from one atom, less the ground state's, with the atoms held. The valence electrons relax about the hole. The hole is spherical and has no spin, and the other core electrons are frozen, so there are no multiplets, spin–orbit splittings, satellites or widths. The structures were relaxed beforehand in our DFT code's HSE06. The runs have the one k-point (¼, ¼, ¼). The electron leaves the cell, and the hole's periodic images are removed by this study's own solution of Komsa and Pasquarello's model, with the layers' calculated optical permittivities. That leaves a lone hole at its nearest interface, with the thick layer on each side going on for ever, and with any layer of under 8.5 Å between them as it is. No layer has free carriers. The defect has the lowest form that a search found near its site, from starts that were built by rule or proposed by learned potentials. It's named as it was built, and its bonds show what it became. Only a few of the added and near atoms have a hole. Most near ones were picked for a bond to an added atom or for the largest change of their potential in our DFT code, so they aren't typical. Each charge has the spin that a search for lower electronic states found in our DFT code, and keeps it with the hole. Of the charges that stayed at the defect, those given are up to three that HSE06 has lowest as the Fermi level crosses the gap of Si₀.₇₅Ge₀.₂₅, with the one at its top, and the neutral one of a bare O vacancy. None under −4 was tried, and those over +4 only for some impurities and added protons. The defect's own images are removed by that model too, with static permittivities, and its cell is lined up with the clean stack at the far atoms. The PAW files are Ge_d_GW, H, Hf_sv_GW, O, P_GW and Si_GW. VASP's warning from BRMIX comes once, as a charged cell's run starts from neutral atoms' densities, and is harmless there. Where mixing didn't settle, a run went on by direct minimisation, and any error from FEXCP is that first try's.", "known_errors": "Against measurements, this study's HSE06 values (r²SCAN's at metals) were off on average by 0.32 eV (28.4%) in 55 shifts of atoms at interfaces or defects (with the right sign in 50 of the 51 of 0.3 eV or more), 0.33 eV (12.1%) in 16 shifts between layers (with the right sign in 16 of the 16 of 0.3 eV or more) and 0.42 eV (42% of a typical shift of 1 eV) in 38 lines counted from another element's or from a metal's Fermi level. Our marks are 25% with nine right signs in ten for each of the first two groups, and 0.5 eV for the third. By those, the first misses. Without GeO₂'s values, whose miss led us to change Ge's PAW file, the first group was 0.29 eV (26.6%) off, and the first misses. 49 more measured values have no calculated one. A measured peak's assignment to a bonding is itself often inferred, and some were measured on another shell, as Ga's and Ge's 3d. Of the shifts in the first two groups, Ge's 5 were 0.70 eV (39%) off, too small; Si's 36 were 0.20 eV (10.8%) off; O's 12 were 0.50 eV (32.1%) off. As a test of the frozen core, HSE06's shifts between gas molecules were set against all-electron ΔSCF in PySCF: P 2p was, on average over 2 shifts, 0.44 eV (8%) too large; Ge 2p was, on average over 4 shifts, 0.04 eV (1%) too large; Si 2p was, on average over 5 shifts, 0.26 eV (12%) too large; O 1s was, on average over 15 shifts, 0.02 eV (1%) off. In r²SCAN, a cell of twice the area moved six shifts in three clean stacks by up to 0.04 eV (4% of a shift of 1 eV), and a 4 × 4 mesh of k-points by up to 0.01. A shift between two layers includes this model's interface dipole. Its error can only be judged from the band offsets, which have the functional's own error too. In our DFT code's HSE06 its barrier for holes from amorphous HfO₂ into amorphous SiO₂, as a mean over its interfaces, is 0.54 eV (53%) under the median of 2 laboratories' measurements. Over this study's defects the size checks average 0.02, 0.03 and 0.07 eV at charges 0, ±1 and ±2 (about 9, 3 and 6% of the initial-state changes), though far-reaching forms have none. At ±3 and ±4, where few have one, the correction for the defect's images averages 0.4 eV (25%). No higher charge has one, so those are the least sure. ", "notes": ["A hole and its periodic images can pull an empty level under the filled ones, and the lowest state then has electrons in that level, which sudden photoemission need not put there. Where that happened or was likely, or the run didn't settle, the value is instead that of the state which direct minimisation reaches from the ground state's orbitals, with no empty bands, of which VASP warns. That is so in r²SCAN and PBEsol for O212 in the clean stack, O247 in the clean stack and O142 in the clean stack."], "conventions": "A shift is positive where the binding energy is higher, and counts from a layer's mean line in the clean stack: Ge 2p and Si 2p from that of the Si₀.₇₅Ge₀.₂₅ and O 1s from that of the amorphous SiO₂ between interfaces 1 and 2. A mean line is that of the layer's regular inner atoms, with their mean initial state and the mean screening of up to three of them. A shift's initial-state part is that of the core's Kohn–Sham level in the ground state, and its final-state part is the rest, which comes from how the hole is screened. Each binding energy is calculated as a difference from the same line in a gas, and put on an absolute scale by the measured P 2p₃/₂ at 136.87 eV in PH₃ (as given in Perry, J. Am. Chem. Soc., 97, 4899, 1975, on an old scale that is probably about 0.2 eV low), Si 2p at 107.3 eV in SiH₄ (as given in Ozaki, arXiv:1607.05544, 2016) and O 1s at 539.9 eV in H₂O (as given in Huang, J. Chem. Theory Comput., 20, 7990, 2024). A shift uses no measured value. The valence edge of Si₀.₇₅Ge₀.₂₅ is its bulk's, at the layer's middle in the clean stack, in each functional's own bands, and a crystal's includes spin–orbit coupling. Its distance from this cell's last filled level is our DFT code's, with r²SCAN's for PBEsol. A measurement from the Fermi level is higher by that level's height over the edge. An IAO charge is an atom's charge in our DFT code's intrinsic atomic orbitals, in HSE06, without the hole. Atoms keep their numbers in the clean stack. A depth counts from the plane that divides two layers, which an interface's own atoms can lie on either side of. Interface 1 is the upper (001) face of Si₀.₇₅Ge₀.₂₅ under SiO₂. Interface 2 is the first interface of SiO₂ with HfO₂. Interface 3 is the second interface of SiO₂ with HfO₂. Interface 4 is the lower (001) face of Si₀.₇₅Ge₀.₂₅ under SiO₂. Added atoms follow the last. A change is an atom's binding energy with the defect, less its own in the clean stack. Places in Å count from the defect's centre, with z across the layers.", "mean_lines_of_the_clean_stack": [{"line": "Si 2p", "layer": "Si₀.₇₅Ge₀.₂₅", "inner_atoms": 48, "of_which_a_hole_counts_in_the_mean": 1, "shift_eV": "the zero", "Si 2p binding energy from the valence edge of Si₀.₇₅Ge₀.₂₅, eV": {"HSE06": 99.41, "r²SCAN": 99.54, "PBEsol": 99.83}, "standard_deviation_of_their_initial_state_shifts_in_PBEsol_eV": 0.08, "slope_of_the_layer's_initial_state_shifts_along_z_in_PBEsol_eV_per_nm": 0.04, "part of the line that is screening by the other layers, in the continuum model, eV": 0.02}, {"line": "Ge 2p", "layer": "Si₀.₇₅Ge₀.₂₅", "inner_atoms": 16, "of_which_a_hole_counts_in_the_mean": 1, "shift_eV": "the zero", "Ge 2p binding energy from the valence edge of Si₀.₇₅Ge₀.₂₅, less that of gaseous GeH₄ from the vacuum, eV": {"HSE06": -7.98, "r²SCAN": -7.84, "PBEsol": -7.61}, "standard_deviation_of_their_initial_state_shifts_in_PBEsol_eV": 0.04, "slope_of_the_layer's_initial_state_shifts_along_z_in_PBEsol_eV_per_nm": 0.04, "part of the line that is screening by the other layers, in the continuum model, eV": 0.02}, {"line": "Si 2p", "layer": "amorphous SiO₂ between interfaces 1 and 2", "inner_atoms": 9, "of_which_a_hole_counts_in_the_mean": 3, "shift_eV": {"HSE06": 3.74, "r²SCAN": 3.82, "PBEsol": 3.44}, "Si 2p binding energy from the valence edge of Si₀.₇₅Ge₀.₂₅, eV": {"HSE06": 103.14, "r²SCAN": 103.36, "PBEsol": 103.27}, "standard_deviation_of_their_initial_state_shifts_in_PBEsol_eV": 0.21, "slope_of_the_layer's_initial_state_shifts_along_z_in_PBEsol_eV_per_nm": -0.34, "part of the line that is screening by the other layers, in the continuum model, eV": -0.55}, {"line": "O 1s", "layer": "amorphous SiO₂ between interfaces 1 and 2", "inner_atoms": 14, "of_which_a_hole_counts_in_the_mean": 3, "shift_eV": "the zero", "O 1s binding energy from the valence edge of Si₀.₇₅Ge₀.₂₅, eV": {"HSE06": 532.23, "r²SCAN": 532.53, "PBEsol": 532.67}, "standard_deviation_of_their_initial_state_shifts_in_PBEsol_eV": 0.16, "slope_of_the_layer's_initial_state_shifts_along_z_in_PBEsol_eV_per_nm": -0.34, "part of the line that is screening by the other layers, in the continuum model, eV": -0.55}, {"line": "O 1s", "layer": "amorphous HfO₂", "inner_atoms": 27, "of_which_a_hole_counts_in_the_mean": 3, "shift_eV": {"HSE06": -1.34, "r²SCAN": -1.39, "PBEsol": -1.31}, "O 1s binding energy from the valence edge of Si₀.₇₅Ge₀.₂₅, eV": {"HSE06": 530.89, "r²SCAN": 531.14, "PBEsol": 531.36}, "standard_deviation_of_their_initial_state_shifts_in_PBEsol_eV": 0.23, "slope_of_the_layer's_initial_state_shifts_along_z_in_PBEsol_eV_per_nm": 0.02, "part of the line that is screening by the other layers, in the continuum model, eV": 0.01}, {"line": "Si 2p", "layer": "amorphous SiO₂ between interfaces 3 and 4", "inner_atoms": 8, "of_which_a_hole_counts_in_the_mean": 3, "shift_eV": {"HSE06": 3.93, "r²SCAN": 4.02, "PBEsol": 3.61}, "Si 2p binding energy from the valence edge of Si₀.₇₅Ge₀.₂₅, eV": {"HSE06": 103.34, "r²SCAN": 103.55, "PBEsol": 103.44}, "standard_deviation_of_their_initial_state_shifts_in_PBEsol_eV": 0.53, "slope_of_the_layer's_initial_state_shifts_along_z_in_PBEsol_eV_per_nm": -0.11, "part of the line that is screening by the other layers, in the continuum model, eV": -0.56}, {"line": "O 1s", "layer": "amorphous SiO₂ between interfaces 3 and 4", "inner_atoms": 16, "of_which_a_hole_counts_in_the_mean": 3, "shift_eV": {"HSE06": 0.05, "r²SCAN": 0.04, "PBEsol": 0.03}, "O 1s binding energy from the valence edge of Si₀.₇₅Ge₀.₂₅, eV": {"HSE06": 532.28, "r²SCAN": 532.57, "PBEsol": 532.7}, "standard_deviation_of_their_initial_state_shifts_in_PBEsol_eV": 0.33, "slope_of_the_layer's_initial_state_shifts_along_z_in_PBEsol_eV_per_nm": -0.11, "part of the line that is screening by the other layers, in the continuum model, eV": -0.55}], "the_same_atoms_in_the_clean_stack": [{"atom": "Ge9", "place": "1.9 Å into the Si₀.₇₅Ge₀.₂₅ from interface 4", "bonds_angstrom": {"Si1": 2.328, "Si22": 2.353, "Si6": 2.362, "Ge17": 2.422}, "iao_charge": -0.17, "Ge 2p shift, eV": {"HSE06": -0.17, "r²SCAN": -0.16, "PBEsol": -0.15}, "parts_of_PBEsol's_shift_eV": {"initial_state": -0.19, "final_state": 0.04}}, {"atom": "Si5", "place": "0.6 Å into the Si₀.₇₅Ge₀.₂₅ from interface 4", "bonds_angstrom": {"O115": 1.643, "Si14": 2.323, "Si13": 2.35, "Si6": 2.405}, "iao_charge": 0.58, "Si 2p shift, eV": {"HSE06": 0.93, "r²SCAN": 0.93, "PBEsol": 0.83}, "parts_of_PBEsol's_shift_eV": {"initial_state": 0.45, "final_state": 0.38}}, {"atom": "O161", "place": "2.6 Å into the amorphous SiO₂ from interface 4", "bonds_angstrom": {"Si131": 1.601, "Si185": 1.628}, "bond_angles_degrees": [164], "iao_charge": -0.93, "O 1s shift, eV": {"HSE06": 0.14, "r²SCAN": 0.14, "PBEsol": 0.11}, "parts_of_PBEsol's_shift_eV": {"initial_state": 0.14, "final_state": -0.03}}], "with_the_defect": [{"charge": "0", "net_spin_moment_mu_B": 0, "Fermi levels at which our DFT code's HSE06 has it lowest of the charges that stayed at the defect, in eV over the valence edge of Si₀.₇₅Ge₀.₂₅ where that layer comes nearest, in a gap of 0.91 eV": [0.0, 0.91], "place": "0.5 Å into the Si₀.₇₅Ge₀.₂₅ from interface 4", "new_bonds_angstrom": {"Si5–P290": 2.33, "Ge9–P290": 2.35, "Ge16–P290": 2.35}, "atoms_with_a_hole": [{"atom": "P290", "which": "added", "place": "0.5 Å into the Si₀.₇₅Ge₀.₂₅ from interface 4", "bonds_angstrom": {"Si5": 2.327, "Ge9": 2.351, "Ge16": 2.353}, "bond_angles_degrees": [99, 101, 104], "iao_charge": -0.24, "P 2p₃/₂ binding energy from the valence edge of Si₀.₇₅Ge₀.₂₅, eV": {"HSE06": 128.43, "r²SCAN": 128.59, "PBEsol": 128.86}}, {"atom": "Ge9", "which": "bonded to the added P", "place": "1.8 Å into the Si₀.₇₅Ge₀.₂₅ from interface 4", "bonds_angstrom": {"Si1": 2.348, "P290": 2.351, "Si22": 2.352, "Ge17": 2.449}, "iao_charge": -0.05, "Ge 2p shift, eV": {"HSE06": 0.11, "r²SCAN": 0.1, "PBEsol": 0.09}, "parts_of_PBEsol's_shift_eV": {"initial_state": 0.04, "final_state": 0.05}, "change_eV": {"HSE06": 0.28, "r²SCAN": 0.27, "PBEsol": 0.24}, "parts_of_PBEsol's_change_eV": {"initial_state": 0.22, "final_state": 0.02}}, {"atom": "Si5", "which": "bonded to the added P", "place": "0.7 Å into the Si₀.₇₅Ge₀.₂₅ from interface 4", "bonds_angstrom": {"O115": 1.644, "P290": 2.327, "Si14": 2.328, "Si13": 2.354}, "iao_charge": 0.66, "Si 2p shift, eV": {"HSE06": 1.1, "r²SCAN": 1.1, "PBEsol": 0.97}, "parts_of_PBEsol's_shift_eV": {"initial_state": 0.6, "final_state": 0.37}, "change_eV": {"HSE06": 0.17, "r²SCAN": 0.17, "PBEsol": 0.14}, "parts_of_PBEsol's_change_eV": {"initial_state": 0.15, "final_state": -0.01}}, {"atom": "O161", "which": "3.5 Å from the defect's centre", "place": "2.6 Å into the amorphous SiO₂ from interface 4", "bonds_angstrom": {"Si131": 1.599, "Si185": 1.622}, "bond_angles_degrees": [163], "iao_charge": -0.93, "O 1s shift, eV": {"HSE06": 0.0, "r²SCAN": -0.01, "PBEsol": -0.03}, "parts_of_PBEsol's_shift_eV": {"initial_state": 0.02, "final_state": -0.05}, "change_eV": {"HSE06": -0.14, "r²SCAN": -0.15, "PBEsol": -0.13}, "parts_of_PBEsol's_change_eV": {"initial_state": -0.12, "final_state": -0.01}}], "near_atoms_angstrom": {"P290": [0.0, 0.0, 0.0], "Si5": [-1.58, -1.69, 0.22], "Ge9": [1.71, -0.81, 1.39], "Ge16": [-0.83, 1.72, 1.37], "O115": [-2.03, -2.32, -1.24], "O161": [-1.42, -0.64, -3.08], "O276": [1.31, -0.29, -3.21], "O111": [2.57, -1.96, -1.45], "O213": [-0.55, 1.75, -3.03], "Si131": [-0.2, 0.27, -3.57], "Si21": [-2.24, 0.52, 2.82], "Si22": [0.6, -2.28, 2.85], "Si13": [-3.47, -0.77, 1.29], "Si1": [3.32, -1.82, 0.01], "Si14": [-0.63, -3.51, 1.3], "Si7": [-1.92, 3.39, 0.08], "O117": [-2.35, 2.82, -1.38]}, "PBEsol's initial-state changes of the near atoms' lines, with no hole, eV": {"Si5 2p": 0.15, "Ge9 2p": 0.22, "Ge16 2p": 0.22, "O115 1s": -0.03, "O161 1s": -0.12, "O276 1s": -0.07, "O111 1s": -0.04, "O213 1s": -0.08, "Si131 2p": -0.1, "Si21 2p": -0.03, "Si22 2p": -0.01, "Si13 2p": -0.01, "Si1 2p": 0.0, "Si14 2p": 0.0, "Si7 2p": 0.02, "O117 1s": -0.02}}], "agreement_of_the_functionals_on_the_changes": {"margin": 0.1, "all methods": {"on_each_atom's_sign": {"agree": 3, "disagree": 0}, "on_each_pair's_order": {"agree": 2, "disagree": 0, "too_close_to_tell": 1}}, "r²SCAN against HSE06": {"on_each_atom's_sign": {"agree": 3, "disagree": 0}, "on_each_pair's_order": {"agree": 2, "disagree": 0, "too_close_to_tell": 1}, "mean_difference": -0.00667, "mean_absolute_difference_as_percent_of_the_mean_size": 3.4, "mean_absolute_difference_in_changes_between_atoms_as_percent_of_their_mean_size": 2.4}, "PBEsol against HSE06": {"on_each_atom's_sign": {"agree": 3, "disagree": 0}, "on_each_pair's_order": {"agree": 2, "disagree": 0, "too_close_to_tell": 1}, "mean_difference": -0.02, "mean_absolute_difference_as_percent_of_the_mean_size": 13.6, "mean_absolute_difference_in_changes_between_atoms_as_percent_of_their_mean_size": 11.9}}, "median minutes for one hole on 32 CPUs, with each functional starting from the last one's orbitals": {"PBEsol": 14.2, "r²SCAN": 11.7, "HSE06": 70.4}, "run_times": ["single points of the ground state in VASP, in PBEsol, then r²SCAN, then HSE06, 2 runs (288 to 289 atoms): 5,301 to 6,380 s each on 32 vCPUs (AMD EPYC).", "single points with a core hole in VASP, in PBEsol, then r²SCAN, then HSE06, 24 runs (288 to 289 atoms): 3,677 to 10,759 s each on 32 vCPUs (AMD EPYC, Intel Xeon).", "single points with a core hole and no empty bands in VASP, from PBEsol's ground state, in PBEsol, then r²SCAN, 3 runs (289 atoms): 1,570 to 3,064 s each on 32 vCPUs (AMD EPYC, Intel Xeon)."]}